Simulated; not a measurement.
{"formula": "RbNdSnBr6", "space_group": "P312", "property": "Mössbauer parameters", "of": {"nucleus": "119Sn"}, "method": {"name": "r²SCAN+rVV10", "program": "our DFT code", "known_error": "In our tests its isomer shifts missed 27 measured ones by 0.12 mm/s on average, and its splittings were typically a quarter off, and too large for tin(II)."}, "notes": ["The parameters are for atoms at rest. Velocities are for the γ ray of 23.87 keV. The splitting has the sign of eQVzz, for the excited level's tabulated quadrupole moment Q of −132 mb (Stone, IAEA, INDC(NDS)-0833, 2021).", "The isomer shift is against CaSnO₃ or SnO₂, from the density at the nucleus by a straight line that is fitted to the measured shifts of 27 sites. How well it ranks similar crystals hasn't been tested. Any hyperfine field from the 4f moments of Nd is left out.", "Spin–orbit coupling is left out, which can move the gradients at and beside Sn. In our tests it moved some heavy elements' by next to nothing, and Bi's in Bi₂Se₃ by over half.", "The remaining notes are on the crystal's structure and ground state.", "Nd is calculated as trivalent, with its 4f electrons held in the core, so their moment and levels are left out. Its PAW file is pslibrary's, regenerated with an added f projector that was set by agreement with VASP.", "The gap in r²SCAN+rVV10 is usually too narrow, but the 4f levels that are left out, above all Pr's and Tb's, can really lie inside a wide gap, and make the real one narrower still.", "With spin–orbit coupling a gap in r²SCAN+rVV10 is usually too narrow, so it needn't be nearer the real one than the gap without.", "The ground state's values with spin–orbit coupling are our DFT code's without it, plus the changes that VASP finds in r²SCAN, since our DFT code can't add it with our PAW files that hold 4f electrons in the core."], "caution": "The crystal's structure or ground state is in some doubt; see the notes after the results.", "values": {"sites": {"Sn": {"isomer_shift_mm_per_s": 4.23, "quadrupole_splitting_mm_per_s": -0.01, "Vzz_1e21_V_per_m2": 0.143, "asymmetry": 0, "Vzz_axis": "along c"}}}, "structure": {"cell": {"a": 7.636, "c": 6.969}, "sites": [["Rb", "1a", 0, 0, 0], ["Nd", "1d", "1/3", "2/3", 0.5], ["Sn", "1f", "2/3", "1/3", 0.5], ["Br", "6l", 0.0071, 0.3774, 0.2598]], "relaxed_in": "r²SCAN+rVV10", "starting_structure": "a calculated one from the Alexandria database"}, "ground_state": {"method": "r²SCAN+rVV10", "program": "our DFT code", "energy_above_hull_meV_per_atom": 64, "magnetic_order_without_4f_moments": "none"}, "notes_on_the_results": {"notes": ["By Löwdin's projections, Sn's valence shell holds 1.96 s and 1.42 p electrons, of which the p orbital along the axis of Vzz holds 0.47 electrons, and the two across it 0.48 each on average. These counts move charge from anions to cations, so they compare only between sites with like neighbours, and to about 0.03 electron. In our tests an imbalance of under 0.2 electron followed the gradient poorly. In a few test crystals an s electron was worth about +3.6 mm/s of shift, and a p electron −0.4.", "The remaining notes are on the crystal's structure and ground state.", "The ground state's band edges weren't searched for again with spin–orbit coupling, so its gap with that may be too wide."]}, "run_times": {"this_property": ["Our DFT code, r²SCAN+rVV10 single point with electric field gradients (9 atoms, 150 k-points): 29 s on 4 vCPUs (Intel Xeon).", "Our DFT code, r²SCAN+rVV10 single point (9 atoms, 150 k-points): 48 s on 4 vCPUs (Intel Xeon).", "Together these used 5.1 vCPU-minutes."]}}